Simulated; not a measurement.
{"formula": "Cu2CdSiTe2S2", "space_group": "Fmm2", "property": "point defect", "of": {"defect": "In on Cd's site"}, "method": {"name": "DD-RSH-CAM supercell at one k-point, with the atoms held where r²SCAN left them after a search in PBEsol, and corrected for its size", "program": "VASP 6.6.1, with our DFT code for the band gap and the permittivities, and pydefect 0.10.1 for the correction", "known_error": "Seventeen donors' levels were 0.19 eV from measured ones on average, but the six deeper than 0.1 eV were 0.4 off and the worst 1.7."}, "notes": ["Charges from +1 to −1 were calculated, in a supercell of 48 atoms whose images lie 10.7 Å apart. There, at one mean-value k-point, away from Γ, VASP relaxed eleven defect structures with PBEsol, and then, with r²SCAN, the best at each charge that the defect held. A relaxation stops, often at its first step in the second functional, once it is predicted to gain under 4 meV more in the first or 8 meV in the second, and that gain is counted. One that runs out of steps may have up to 50 meV left. The size correction (after Kumagai and Oba) uses a static permittivity of 10.9 to 12.3 by axis.", "Only the nearest neighbours are listed, so longer bonds may be left out.", "The remaining notes are on the crystal's structure and ground state.", "r²SCAN puts Cu's and Ag's filled d levels too high, so such a compound's gap is typically 0.6 to 1.1 eV too narrow, and can close."], "caution": "Some of these results are doubtful; see the notes after them.", "structure": {"cell": {"a": 8.194, "b": 8.265, "c": 11.006}, "sites": [["Cu", "8b", 0.25, 0.25, 0], ["Cd", "4a", 0, 0, 0.2079], ["Si", "4a", 0, 0, 0.7114], ["Te", "8c", 0, 0.231, 0.859], ["S", "8d", 0.2143, 0, 0.5947]], "relaxed_in": "r²SCAN", "starting_structure": "a calculated one from the Open Quantum Materials Database"}, "values": {"host_band_gap_eV": 1.32, "stable_charges": [1, 0, -1], "transition_levels": [{"charges": "+1/0", "above_valence_band_eV": 0.81, "below_conduction_band_eV": 0.5}, {"charges": "0/-1", "above_valence_band_eV": 0.92, "below_conduction_band_eV": 0.39}]}, "ground_state": {"method": "r²SCAN", "program": "our DFT code", "energy_above_hull_meV_per_atom": 77, "magnetic_order": "none"}, "notes_on_the_results": {"notes": ["VASP then ran DD-RSH-CAM on three of the defect's structures and on the perfect cell, with the atoms held. Those are the states that were stable in r²SCAN or might become so, and the hybrid hasn't tested any other charge. The valence-band top is the perfect cell's highest level, moved by r²SCAN's step from its k-point to the true top, and the gap of 1.3 eV is DD-RSH-CAM's by our DFT code. These values leave out spin–orbit coupling, which narrows the ground state's gap by 0.02 eV. DD-RSH-CAM's share of exact exchange falls from 100% at short range to 11% at long range, which is the inverse of the crystal's electronic permittivity, and is half way between at 0.4 Å. In our tests DD-RSH-CAM gives Cu₂O its measured gap, but makes those of CuCl, CuBr and CuI 0.5 to 0.8 eV too wide.", "As the Fermi level rises through the gap, the defect's charge goes from +1 to 0, then −1. (+1/0) lies 0.81 eV above the valence-band top and 0.50 eV below the conduction-band bottom. (0/−1) lies 0.92 eV above the valence-band top and 0.39 eV below the conduction-band bottom.", "Counting from the valence-band top, the study from r²SCAN's energies, in HSE06's gap of 1.2 eV, has (+1/0) at 0.75 eV; (0/−1) at 0.87 eV. That puts (+1/0) 0.42 eV and (0/−1) 0.30 eV below HSE06's conduction-band bottom.", "At a charge of +1, it has 2 S at 2.62 Å and 2 Te at 2.78 Å, where Cd had 2 S at 2.65 Å and 2 Te at 2.78 Å. At a charge of 0, with one unpaired electron and 40% of the atoms' spin on one In, it has 2 S at 2.73 Å and 2 Te at 2.88 Å, where Cd had 2 S at 2.65 Å and 2 Te at 2.78 Å, and lies 0.3 Å off the site. At a charge of −1, it has 2 S at 2.84 Å, 3 Te at 3.04 to 3.67 Å and 2 Cu at 3.09 to 3.16 Å, where Cd had 2 S at 2.65 Å and 2 Te at 2.78 Å, and lies 0.7 Å off the site.", "Not every starting structure settled in the search for a distortion that traps an electron at a charge of +1, so a lower state at a charge of 0 may have been missed.", "The charge 0 is stable by only 0.05 eV, which is within this method's error, so it may not be stable at all."]}, "run_times": {"this_property": ["Our DFT code, r²SCAN DFPT permittivity and Born charges with their ground state (8 atoms, 200 k-points, further k-points of its own for the field's response): 69 s on 16 vCPUs (AMD EPYC).", "Our DFT code, RPA@r²SCAN dielectric matrix at one q-point with its ground state (8 atoms, 4 k-points, 777 empty bands, 150 eV screening cutoff): 35 s on 16 vCPUs (Intel Xeon).", "Our DFT code, DD-RSH-CAM single point (8 atoms, 75 k-points): 74 s on 16 vCPUs (Intel Xeon).", "Our DFT code, DD-RSH-CAM's screened stand-in single point with band energies (8 atoms, 75 k-points, bands at 1 k-point): 41 s on 16 vCPUs (AMD EPYC).", "Our DFT code, r²SCAN single point (8 atoms, 4×4×4 k-mesh): 12 s on 4 vCPUs (AMD EPYC).", "Our DFT code, HSE06 single point with band energies (8 atoms, 75 k-points, bands at 1 k-point): 56 s on 16 vCPUs (AMD EPYC).", "Our DFT code, r²SCAN single point with band energies (8 atoms, 5×5×5 k-mesh, bands at 4 k-points): 17 s on 4 vCPUs (AMD EPYC).", "Our DFT code, r²SCAN DFPT Γ-point phonons, permittivity and Born charges with their ground state (8 atoms, 200 k-points, further k-points of its own for the field's response): 84 s on 16 vCPUs (AMD EPYC).", "pydefect, finite-size charge corrections, 12 runs: 2 s each on 4 vCPUs (AMD EPYC), summing to 24 s.", "Its runs, timed or not, include those on the perfect crystal, and the semilocal search for the defect's structures."]}}